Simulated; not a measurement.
{"formula": "BaHgS2", "space_group": "Pmc2_1", "property": "relaxed structure and ground state", "method": {"name": "RPBE", "program": "dft", "in_general": "The crystal is relaxed with density functional theory in a plane-wave PAW code, using RPBE, a GGA functional, with spin. DFT starts from a learned potential's guess (PET-MAD or PET-OMat) where that lies near the starting structure, and from the starting structure too where the guess goes far. A few collinear magnetic orders are tried wherever a moment survives, and the relaxation keeps the starting symmetry unless such an order lowers it. All this is at 0 K, for perfectly ordered crystals, without zero-point energy, spin–orbit coupling, a Hubbard U or long-range dispersion forces."}, "values": {"volume_Å3_per_atom": 30.57, "density_g_per_cm3": 5.46, "formation_energy_eV_per_atom": -1.078, "band_gap_eV": 1.28, "least_direct_gap_eV": 1.32, "magnetic_order": "none"}, "structure": {"cell": {"a": 4.34, "b": 14.882, "c": 7.573}, "sites": [["Ba", "2a", 0, 0.1, 0], ["Ba", "2a", 0, 0.3878, 0.3337], ["Hg", "2b", 0.5, 0.1411, 0.5027], ["Hg", "2b", 0.5, 0.3553, 0.8481], ["S", "2a", 0, 0.2186, 0.61], ["S", "2b", 0.5, 0.0171, 0.2774], ["S", "2b", 0.5, 0.2645, 0.1058], ["S", "2b", 0.5, 0.4669, 0.6237]], "relaxed_in": "RPBE", "starting_structure": "a measured one from the Crystallography Open Database", "before_relaxation": {"space_group": "Pmc2_1", "cell": {"a": 4.217, "b": 14.409, "c": 7.335}, "sites": [["Ba", "2a", 0, 0.102, 0], ["Ba", "2a", 0, 0.391, 0.3233], ["Hg", "2b", 0.5, 0.1409, 0.5019], ["Hg", "2b", 0.5, 0.351, 0.8359], ["S", "2a", 0, 0.222, 0.6129], ["S", "2b", 0.5, 0.0164, 0.2757], ["S", "2b", 0.5, 0.2628, 0.1047], ["S", "2b", 0.5, 0.4682, 0.6138]]}}, "measured": ["Measured at an unlisted temperature: a = 4.217 Å, b = 14.409 Å and c = 7.335 Å (Wu et al., Inorganic Chemistry, 2015; COD 4342638). The relaxed volume is 9.7% larger. In the measured cell, the relaxed fractional coordinates put every atom within 0.09 Å of its measured place."], "notes_on_the_results": {"notes": ["Relaxed BaHgS₂: space group Pmc2_1, 16 atoms in the primitive cell, 30.57 Å³ per atom, 5.46 g/cm³", "Neighbours: Ba1 has 7 S at 3.25 to 3.44 Å. Ba2 has 7 S at 3.27 to 3.45 Å. Hg1 has 4 S (1 at 2.51, 2 at 2.59 and 1 at 3.14 Å) [HgS₃ trigonal plane; 1 more S at 3.52 Å]. Hg2 has 2 S at 2.37 and 2.38 Å (170° apart) [1 more S at 3.37 Å]. S1 has 2 Hg at 2.59 Å (114° apart) and 2 Ba at 3.27 and 3.44 Å. S2 has 2 Hg at 2.51 and 3.14 Å and 4 Ba (2 at 3.25 and 2 at 3.26 Å). S3 and S4 have 1 Hg at 2.37 to 2.38 Å and 4 Ba at 3.30 to 3.45 Å.", "Formation energy: −1.078 eV per atom, from bcc Ba (space group Im-3m), fcc Hg (space group Fm-3m, not its usual form) and orthorhombic S₈ (space group Fddd).", "Magnetism: no moments survive from a start with parallel spins.", "Band gap (RPBE): 1.28 eV, indirect, from a point near k = (0.05, 0, 0) to the zone-boundary point k = (0, 0.5, 0). At their nearest, the two edges' k-points lie 0.22 Å⁻¹ apart. The least direct gap is 1.32 eV, at the zone-boundary point k = (0, 0.5, 0). Here k is in the reciprocal axes of the conventional cell."]}, "run_times": {"this_calculation": ["RPBE single point, 2 runs (16 atoms): 18 s (24 k-points, spin-polarised) and 21 s (80 k-points) on 4 vCPUs (AMD EPYC).", "RPBE relaxation (16 atoms, 24 k-points, 6 steps): 21 s on 4 vCPUs (AMD EPYC).", "RPBE single point with band energies, 3 runs (16 atoms, 24 k-points): from 12 s (bands at 8 k-points) to 26 s (bands at 44 k-points) on 4 vCPUs (AMD EPYC), summing to 50 s.", "Together these used 7.3 vCPU-minutes."]}}